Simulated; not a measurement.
{"formula": "BaSi6ON8", "space_group": "Imm2", "property": "point defect", "of": {"defect": "Mn on Si's site", "site": ["Si", "8e", 0.1959, 0.3406, 0.9653]}, "method": {"name": "r²SCAN supercell at one k-point, searched from several starting structures in PBEsol, relaxed in VASP, given its energies by single points in our DFT code, corrected for its size, and set against HSE06's band edges", "program": "VASP 6.6.1 for the supercells' structures, with our DFT code for their energies, our DFT code for the band edges and the permittivity, and pydefect 0.10.1 for the correction", "known_error": "Twenty-nine levels of Ti to Cu, nearly all in tetrahedral semiconductors, were 0.2 eV from measured ones on average, but both in gaps of over 3.5 eV were 0.8 too high; formation energies were 0.5 eV off for Schottky and Frenkel pairs, nearly all in halides, and a like calculation of neutral oxygen vacancies was 0.8 eV off. All those tests but the oxygen vacancies' had VASP's energies for the supercells, and not our DFT code's. The cells weren't relaxed again in our DFT code, which would usually change the energies only slightly. A capture's relaxation and emission peak are more sensitive to that."}, "notes": ["The remaining notes are on the crystal's structure and ground state.", "The gap in r²SCAN is typically 20 to 30% too narrow, by our tests."], "caution": "Some of these results are doubtful; see the notes after them.", "structure": {"cell": {"a": 8.12, "b": 9.717, "c": 4.841}, "sites": [["Ba", "2a", 0, 0, 0], ["Si", "4d", 0, 0.339, 0.4615], ["Si", "8e", 0.1959, 0.3406, 0.9653], ["O", "2b", 0, 0.5, 0.379], ["N", "4c", 0.2282, 0, 0.4356], ["N", "4d", 0, 0.3121, 0.8111], ["N", "8e", 0.1747, 0.2776, 0.3037]], "relaxed_in": "r²SCAN", "starting_structure": "a calculated one from the Materials Project"}, "values": {"host_band_gap_eV": 5.62, "stable_charges": [1, 0, -1, -2, -3], "transition_levels": [{"charges": "+1/0", "above_valence_band_eV": 1.73, "below_conduction_band_eV": 3.89}, {"charges": "0/-1", "above_valence_band_eV": 2.43, "below_conduction_band_eV": 3.19}, {"charges": "-1/-2", "above_valence_band_eV": 3.14, "below_conduction_band_eV": 2.49}, {"charges": "-2/-3", "above_valence_band_eV": 5.4, "below_conduction_band_eV": 0.22}], "formation_energy_with_fermi_level_at_valence_band_top_eV": {"+3": 1.18, "+1": 0.66, "0": 2.38, "-1": 4.81, "-2": 7.95, "-3": 13.35}, "formation_energy_with_fermi_level_in_mid_gap_eV": 2.0, "growth_for_these_energies": {"favours_the_defect": "most", "chemical_potentials_from_elements_at_0_K_eV": {"Mn": -0.42, "Si": -1.7}, "in_equilibrium_with": ["N₂ gas at 1000 K and 1 bar", "solid BaSi₇N₁₀ from the Materials Project", "solid Ba₂SiO₄ from the Materials Project", "solid MnSiN₂ from our own calculations"]}, "unpaired_electrons": {"+1": 2, "0": 3, "-1": 4, "-2": 5, "-3": 4}, "capture_of_a_carrier": {"charge_before": -2, "captures": "hole", "zero_phonon_line_eV": 3.14, "relaxation_energy_eV": 0.99, "mean_phonon_energy_meV": 72, "huang_rhys_factor": 13.8, "classical_barrier_to_nonradiative_capture_eV": 1.15, "emission_peak_if_radiative_eV": 2.14, "emission_width_at_300_K_eV": 0.67}}, "ground_state": {"method": "r²SCAN", "program": "our DFT code", "energy_above_hull_meV_per_atom": 0, "magnetic_order": "none"}, "notes_on_the_results": {"notes": ["Charges from +3 to −3 were calculated, in a supercell of 64 atoms whose images lie 9.5 Å apart. There, at one mean-value k-point, away from Γ, VASP relaxed 39 defect structures with PBEsol, and then, with r²SCAN, the best at each charge that the defect held. A relaxation stops, often at its first step in the second functional, once it is predicted to gain under 4 meV more in the first or 8 meV in the second, and that gain is counted. One that runs out of steps may have up to 50 meV left. The size correction (after Kumagai and Oba) uses a static permittivity of 11.3 to 11.9 by axis. Of two sites it is on the one that is lowest at a charge of +3, by 0.68 eV in PBEsol. Its other charges were started only there, and on another site its levels may differ.", "Aligned by the mean electrostatic potential, HSE06's valence-band top lies 0.66 eV below r²SCAN's, and its conduction-band bottom 0.19 eV above r²SCAN's, whose gap is 4.77 eV with the supercell's settings. Unless it is said below, a deep level stays put while those edges move, so its depth changes by that edge's shift.", "The formation energies and levels are from single points in our DFT code with r²SCAN, at the same k-point, on the structures that VASP relaxed: the perfect cell's and the defect's at charges of +3, +1, 0, −1, −2 and −3. The elements' energies are our DFT code's too, as the chemical potentials are. The structures, the spins, the orbitals that decide which states count and the relaxation that follows a capture are VASP's. So are r²SCAN's own gap and band edges above, and the energy by which the perfect crystal traps a carrier, which therefore compares only roughly with the energies here. Any other structure's energy is VASP's, plus the two codes' difference at the nearest of those charges.", "At a charge of +1, with two unpaired electrons and 90% of the atoms' spin on one Mn, it has 4 N at 1.67 to 1.84 Å, where Si had 4 N at 1.67 to 1.78 Å. At a charge of 0, with three unpaired electrons and 90% of the atoms' spin on one Mn, it has 4 N at 1.74 to 1.93 Å, where Si had 4 N at 1.67 to 1.78 Å. At a charge of −1, with four unpaired electrons and 96% of the atoms' spin on one Mn, it has 4 N at 1.83 to 2.01 Å, where Si had 4 N at 1.67 to 1.78 Å. At a charge of −2, with five unpaired electrons and 95% of the atoms' spin on one Mn, it has 4 N at 1.95 to 2.06 Å, where Si had 4 N at 1.67 to 1.78 Å. At a charge of −3, with four unpaired electrons and 93% of the atoms' spin on one Mn, it has 4 N at 1.93 to 2.23 Å, where Si had 4 N at 1.67 to 1.78 Å, and lies 0.4 Å off the site.", "At a charge of −2 the defect can capture a hole from the valence-band top, which frees 3.14 eV. The atoms then move, by 3.7 amu^½ Å in mass-weighted distance, and give 0.99 eV to phonons, so the emission peaks at 2.14 eV. Of that relaxation, 0.34 eV is the correction for the cell's size, mostly for the ions' polarisation beyond it. The motion and its forces are only those within the cell. By the forces that set off that motion, the phonons' mean energy is 72 meV, and so the Huang–Rhys factor is 14. That makes the band 0.63 eV wide at half its height in the cold, and 0.67 eV at 300 K. The two states' parabolas cross 1.2 eV up, which is the classical barrier to capture without light. Any error in HSE06's gap passes into these energies. Stiff modes rule the phonons' mean energy, so the Huang–Rhys factor is a lower bound. This isn't the light of a transition within Mn's own d or f shells, which wasn't calculated. The hole is taken from its band's edge, though by this method it first traps itself in this crystal, by 0.46 eV, which would lower the zero-phonon line by as much. In our tests in GaN, this method's emission peaks were 0.15 to 0.9 eV too low.", "Where Mn has a partly filled d or f shell, its levels are less sure, since r²SCAN misplaces such a shell. That near the conduction-band bottom, and at so high a charge, (−2/−3) may not lie in the gap at all, given the error of the correction for the cell's size.", "N₂ and O₂ are taken as no richer than at 1000 K and 1 bar, and all else is at 0 K. With the Fermi level less than 1.65 eV below the conduction-band bottom its energy is below zero, so it would form until it had pushed the Fermi level back.", "The size correction reaches 1.8 eV, so the energy at a charge of −3 is less sure. By this method, the last electron at a charge of −3 is bound hardly more deeply, if at all, than one that traps itself in the perfect crystal, which gains perhaps 0.47 eV with its self-interaction avoided. So it may belong or pass to the host, and that charge may not be stable. Only the nearest neighbours are listed, so longer bonds may be left out. HSE06 often makes so wide a gap too narrow, by a few tenths of an eV or, in the widest, by over 2 eV, so levels may lie further from one edge or both than is given, and one just inside the true gap may be missed. The edges' error also passes into the formation energies of charged states, and of those with a shallow or localised carrier."]}, "run_times": {"this_property": ["Our DFT code, r²SCAN single point, 8 runs: from 7 s (16 atoms, 45 k-points) to 22 s (64 atoms, 1 k-point, spin-polarised, charged cell) on 4 vCPUs, summing to 2.3 min.", "Our DFT code, HSE06 single point with band energies (16 atoms, 32 k-points, bands at 3 k-points): 35 s on 16 vCPUs (AMD EPYC).", "Our DFT code, r²SCAN single point with band energies (16 atoms, 108 k-points, bands at 4 k-points): 18 s on 4 vCPUs (AMD EPYC).", "Our DFT code, r²SCAN DFPT Γ-point phonons, permittivity and Born charges with their ground state (16 atoms, 45 k-points, further k-points of its own for the field's response): 31 s on 16 vCPUs (AMD EPYC).", "pydefect, finite-size charge corrections, 42 runs: 1 to 4 s each on 4 vCPUs (AMD EPYC), summing to 92 s.", "Its runs, timed or not, include those on the perfect crystal, and any on an element, but not those behind its hull of competing phases."]}}